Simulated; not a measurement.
{"material": "amorphous SiO₂/largely crystalline HfO₂ with an oxide layer of 75% Li and 25% Sc", "family": "dipole layers between amorphous silica and largely crystalline hafnia", "design": {"dopant": "Li", "codopant": "Sc", "share": 25}, "added_cations_1e14_per_cm2": {"Li": 5.44, "Sc": 1.81}, "method": "Learned potentials made this structure. NEP89 quenched the two films, and PET-MAD relaxed them, and then, with every mass set to 25 u, melted the middle of the stack at 5000 K, held it at 3200 K for 4.5 ps, cooled it to 1400 K in 9 ps and then to 100 K, and relaxed it. r²SCAN at 500 eV (PAW, Γ point, dipole correction) then relaxed it for up to 12 steps, towards 0.12 eV/Å. Atoms tagged 0 stayed where the potentials put them, and those tagged 2 moved as one body. The undoped stacks' and crystalline oxides' values were calculated beforehand in the DFT code, with the same PAW files. A threshold shift is the vacuum step of a blank, which is the same stack with a layer of HfO₂, less this stack's.", "check_against_measurements": "This method missed its check: for six elements, differences between mean shifts were 0.32 V off, where 0.25 was allowed and predicting no change gives 0.44. That supports a large change's direction, and not its size. The other quantities are unchecked. No measured shift was compared for Li. Measured with Sc alone, in other stacks: −0.05 V for a whole film of its oxide, with fixed charge taken out (Adachi et al., ECS Transactions 11(4), 157, 2007).", "limits": "There is no silicon channel, gate metal or fixed charge, and the layer was put at the interface by hand. The potentials have no explicit long-range electrostatics. PET-MAD's energies favour large dipoles more than r²SCAN's do, so it probably exaggerates differences between layers. The slab's free faces can set its gap. The melt's height is fixed by an assumed volume for each oxide, which the added thickness mostly repeats.", "note": "This is one small glass. Its step scatters from glass to glass by 0.6 to 1.2 V, depending on the layer, so only the mean of many is a prediction. A state's shares are as the DFT code divides it among the atoms, and another division would give other shares.", "zero_of_the_shifts": "The blank only adds HfO₂ to HfO₂, which should shift nothing, yet its vacuum step lies 0.26 ± 0.05 V from that of the stack with no layer, for an unknown cause. So the zero of these shifts is unsure by about that much, and those from the blank were mostly more negative than the measured ones.", "threshold_shift_of_all_cells_V": {"mean": -0.676, "standard_error": 0.066, "cells": 127, "mean_from_the_stack_with_no_layer": -0.414}, "r2SCAN": {"vacuum_step_hafnia_less_silica_eV": -0.119, "slab_gap_eV": 4.109, "highest_filled_state_shares": {"Si": 0.0, "O": 0.95, "Hf": 0.05, "Li": 0.0, "Sc": 0.0}, "lowest_empty_state_shares": {"Si": 0.3, "O": 0.63, "Hf": 0.01, "Li": 0.04, "Sc": 0.02}, "threshold_shift_V": -1.354, "largest_force_left_eV_per_angstrom": 0.115, "dopants": {"Li": {"effective_coordination_number": 2.58, "oxygen_bond_angstrom": 1.91, "share_of_its_oxygens_on_Si": 0.46, "share_of_its_oxygens_on_Hf": 0.54}, "Sc": {"effective_coordination_number": 4.94, "oxygen_bond_angstrom": 2.08, "share_of_its_oxygens_on_Si": 0.09, "share_of_its_oxygens_on_Hf": 1.0}}, "Si_O_Si_bridges": 42, "oxygens_on_one_Si": 11, "O_O_bonds": 0}, "structure_from_the_learned_potentials": {"cell_angstrom": [10.5, 10.5, 28.0], "elements": "Si Si O O O O O Si O O Si O O O Si O O O Si O O Si Si O O O O Si O O O O Si O Si O Si O Si O O O O O Si O Si Si Si O O Si Si O O O O O O Si O O O O O Si O Si Si O Si O O O O Hf O Hf Hf Hf O O O O O O Hf Hf Hf O O O Hf Hf Hf O O O O O Hf O O O O Hf Hf O O Hf O Hf O O O Hf Hf O O O Hf Hf O O Hf O Hf Hf O Hf O Hf O O O O O O O O O O O O O O O Li Sc O Li Li O Li Li Sc O Li", "tags": "00011101010000001100100100011011000111101101111110000000010110110001011022212212211211211212211211212222111122221212121212111122212211111111222211111111111111", "positions_angstrom": [[7.484, 8.54, 6.311], [7.099, 0.85, 6.299], [1.597, 6.34, 5.968], [6.194, 0.789, 12.284], [5.671, 3.388, 12.103], [8.665, 10.466, 11.669], [4.735, 9.194, 8.977], [3.119, 6.599, 14.006], [6.748, 2.186, 5.433], [0.718, 0.549, 10.81], [2.865, 2.581, 6.436], [6.34, 3.605, 7.544], [8.898, 7.745, 6.358], [1.711, 3.65, 5.999], [1.023, 4.974, 6.61], [5.766, 0.5, 7.199], [4.672, 7.09, 14.274], [8.123, 4.472, 11.927], [5.43, 6.338, 6.074], [4.28, 2.982, 5.796], [7.536, 2.278, 10.613], [6.027, 9.98, 8.45], [9.657, 0.68, 8.13], [10.11, 2.791, 11.512], [5.428, 6.012, 7.69], [2.886, 7.628, 7.925], [1.308, 4.886, 8.212], [5.736, 6.931, 15.531], [1.532, 6.6, 10.408], [9.919, 5.189, 6.418], [6.762, 10.428, 9.818], [0.085, 4.846, 12.974], [6.574, 5.019, 8.326], [10.076, 2.051, 8.924], [5.82, 3.424, 6.003], [1.881, 2.701, 10.254], [7.326, 0.738, 11.11], [4.897, 6.096, 16.675], [1.744, 7.894, 11.366], [6.456, 7.503, 5.645], [5.772, 2.337, 14.543], [10.037, 5.052, 10.262], [7.07, 8.876, 7.859], [2.538, 7.476, 12.72], [6.923, 3.699, 11.143], [6.484, 4.684, 9.894], [9.731, 4.36, 11.73], [5.298, 2.047, 13.052], [10.278, 10.22, 11.853], [3.097, 2.569, 8.035], [2.08, 8.963, 5.839], [1.762, 10.338, 6.67], [2.645, 7.499, 6.321], [8.332, 1.097, 7.319], [2.472, 10.2, 8.113], [7.482, 9.965, 5.499], [10.321, 6.966, 8.369], [2.672, 8.847, 10.403], [4.007, 6.961, 5.631], [0.595, 5.853, 9.344], [3.798, 1.523, 12.894], [2.395, 1.121, 5.915], [9.464, 9.996, 9.128], [4.242, 1.191, 10.062], [0.201, 0.15, 6.999], [9.241, 6.435, 7.248], [7.943, 5.784, 7.939], [0.37, 2.043, 10.328], [3.154, 8.936, 8.847], [0.329, 8.654, 11.734], [3.12, 2.045, 9.507], [5.884, 4.93, 5.347], [5.592, 4.257, 20.637], [5.595, 7.757, 20.63], [8.12, 0.764, 20.831], [0.246, 4.143, 18.453], [8.117, 7.762, 20.828], [4.336, 0.757, 22.214], [7.978, 9.594, 17.033], [9.586, 4.259, 22.226], [2.866, 7.754, 20.821], [1.486, 9.554, 15.391], [3.826, 0.657, 17.107], [0.345, 0.77, 20.633], [0.215, 0.352, 13.263], [1.379, 5.96, 19.005], [4.337, 4.255, 22.22], [7.988, 2.446, 17.477], [2.505, 9.708, 17.188], [5.626, 2.509, 22.594], [7.009, 4.143, 16.914], [0.342, 4.257, 20.643], [9.586, 7.76, 22.215], [8.508, 5.598, 16.524], [1.041, 4.511, 14.743], [3.186, 2.503, 22.649], [1.584, 9.793, 18.984], [9.552, 3.791, 16.711], [0.378, 9.512, 22.577], [3.686, 8.192, 17.761], [1.754, 9.508, 21.11], [0.344, 7.756, 20.632], [2.87, 0.76, 20.824], [3.187, 9.505, 22.635], [9.463, 2.495, 18.912], [0.046, 0.758, 18.607], [5.559, 4.415, 18.477], [1.737, 4.463, 16.865], [8.436, 6.015, 22.648], [9.589, 0.761, 22.217], [5.597, 0.767, 20.635], [1.75, 2.507, 21.123], [9.386, 5.678, 18.49], [5.625, 9.508, 22.582], [9.289, 0.925, 16.834], [7.002, 6.01, 21.119], [0.15, 0.57, 15.242], [8.117, 4.26, 20.84], [1.082, 2.512, 14.792], [3.187, 6.01, 22.645], [5.527, 7.626, 18.466], [7.004, 9.512, 21.118], [1.6, 2.556, 18.937], [6.234, 8.256, 16.41], [10.178, 7.533, 18.673], [6.688, 2.666, 19.014], [4.335, 7.754, 22.209], [1.75, 6.004, 21.122], [8.439, 9.511, 22.646], [2.766, 6.297, 17.481], [0.376, 6.012, 22.594], [7.002, 2.511, 21.125], [4.107, 5.888, 18.938], [2.23, 6.872, 15.352], [9.425, 9.519, 18.573], [2.81, 5.008, 13.848], [6.772, 6.094, 18.891], [1.088, 7.78, 17.321], [4.364, 3.373, 17.347], [7.047, 6.088, 15.137], [8.438, 2.51, 22.653], [5.626, 6.009, 22.586], [0.378, 2.507, 22.596], [2.866, 4.256, 20.837], [10.116, 5.942, 15.324], [6.84, 0.793, 17.002], [9.303, 9.462, 15.33], [2.035, 1.767, 13.209], [2.716, 2.44, 17.196], [6.72, 9.243, 18.833], [4.292, 0.219, 11.623], [5.312, 1.237, 15.977], [1.25, 0.936, 16.991], [5.909, 4.01, 15.297], [8.558, 8.576, 9.236], [0.155, 7.905, 15.525], [8.887, 7.594, 16.999], [5.656, 0.731, 18.628]]}, "structure_after_r2SCAN": {"cell_angstrom": [10.5, 10.5, 28.0], "elements": "Si Si O O O O O Si O O Si O O O Si O O O Si O O Si Si O O O O Si O O O O Si O Si O Si O Si O O O O O Si O Si Si Si O O Si Si O O O O O O Si O O O O O Si O Si Si O Si O O O O Hf O Hf Hf Hf O O O O O O Hf Hf Hf O O O Hf Hf Hf O O O O O Hf O O O O Hf Hf O O Hf O Hf O O O Hf Hf O O O Hf Hf O O Hf O Hf Hf O Hf O Hf O O O O O O O O O O O O O O O Li Sc O Li Li O Li Li Sc O Li", "tags": "00011101010000001100100100011011000111101101111110000000010110110001011022212212211211211212211211212222111122221212121212111122212211111111222211111111111111", "positions_angstrom": [[7.484, 8.54, 6.311], [7.099, 0.85, 6.299], [1.597, 6.34, 5.968], [6.161, 0.852, 12.279], [5.597, 3.42, 12.027], [8.626, 10.521, 11.628], [4.735, 9.194, 8.977], [2.992, 6.695, 13.957], [6.748, 2.186, 5.433], [0.719, 0.576, 10.756], [2.865, 2.581, 6.436], [6.34, 3.605, 7.544], [8.898, 7.745, 6.358], [1.711, 3.65, 5.999], [1.023, 4.974, 6.61], [5.766, 0.5, 7.199], [4.517, 7.258, 14.174], [8.079, 4.478, 11.912], [5.43, 6.338, 6.074], [4.28, 2.982, 5.796], [7.487, 2.312, 10.565], [6.027, 9.98, 8.45], [9.657, 0.68, 8.13], [10.095, 2.82, 11.496], [5.428, 6.012, 7.69], [2.886, 7.628, 7.925], [1.308, 4.886, 8.212], [5.582, 7.092, 15.422], [1.486, 6.596, 10.4], [9.919, 5.189, 6.418], [6.749, 10.435, 9.816], [0.038, 4.969, 12.868], [6.574, 5.019, 8.326], [10.076, 2.051, 8.924], [5.82, 3.424, 6.003], [1.878, 2.746, 10.248], [7.28, 0.785, 11.096], [4.732, 6.252, 16.548], [1.656, 7.925, 11.313], [6.456, 7.503, 5.645], [5.708, 2.473, 14.494], [9.975, 5.037, 10.192], [7.07, 8.876, 7.859], [2.406, 7.547, 12.679], [6.879, 3.724, 11.117], [6.452, 4.724, 9.888], [9.683, 4.387, 11.678], [5.243, 2.116, 13.02], [10.24, 10.269, 11.783], [3.097, 2.569, 8.035], [2.08, 8.963, 5.839], [1.762, 10.338, 6.67], [2.645, 7.499, 6.321], [8.332, 1.097, 7.319], [2.472, 10.2, 8.113], [7.482, 9.965, 5.499], [10.321, 6.966, 8.369], [2.63, 8.851, 10.379], [4.007, 6.961, 5.631], [0.568, 5.843, 9.329], [3.75, 1.566, 12.877], [2.395, 1.121, 5.915], [9.46, 9.988, 9.118], [4.232, 1.202, 10.064], [0.201, 0.15, 6.999], [9.241, 6.435, 7.248], [7.943, 5.784, 7.939], [0.373, 2.079, 10.321], [3.154, 8.936, 8.847], [0.243, 8.692, 11.648], [3.123, 2.081, 9.521], [5.884, 4.93, 5.347], [5.349, 4.433, 20.506], [5.351, 7.933, 20.499], [7.876, 0.94, 20.7], [0.023, 4.305, 18.334], [7.874, 7.938, 20.697], [4.092, 0.933, 22.083], [7.775, 9.757, 16.899], [9.342, 4.436, 22.095], [2.622, 7.93, 20.69], [1.307, 9.694, 15.288], [3.619, 0.825, 17.011], [0.102, 0.946, 20.502], [0.177, 0.439, 13.169], [1.153, 6.132, 18.88], [4.094, 4.431, 22.089], [7.77, 2.61, 17.343], [2.301, 9.869, 17.087], [5.382, 2.685, 22.463], [6.814, 4.323, 16.796], [0.098, 4.433, 20.512], [9.342, 7.936, 22.084], [8.327, 5.751, 16.385], [0.915, 4.658, 14.686], [2.943, 2.679, 22.518], [1.356, 9.954, 18.861], [9.362, 3.938, 16.57], [0.134, 9.688, 22.446], [3.491, 8.351, 17.614], [1.511, 9.684, 20.979], [0.1, 7.932, 20.502], [2.626, 0.936, 20.693], [2.944, 9.681, 22.504], [9.238, 2.662, 18.782], [-0.178, 0.926, 18.483], [5.352, 4.582, 18.343], [1.536, 4.62, 16.769], [8.193, 6.191, 22.517], [9.346, 0.937, 22.087], [5.353, 0.943, 20.504], [1.506, 2.683, 20.992], [9.173, 5.841, 18.342], [5.382, 9.684, 22.451], [9.086, 1.092, 16.694], [6.758, 6.186, 20.988], [-0.02, 0.714, 15.138], [7.874, 4.436, 20.709], [0.982, 2.659, 14.718], [2.944, 6.186, 22.515], [5.323, 7.798, 18.353], [6.761, 9.688, 20.987], [1.377, 2.72, 18.804], [6.06, 8.426, 16.279], [9.964, 7.703, 18.538], [6.463, 2.831, 18.875], [4.091, 7.931, 22.078], [1.506, 6.18, 20.991], [8.195, 9.687, 22.515], [2.557, 6.463, 17.383], [0.133, 6.188, 22.463], [6.758, 2.687, 20.994], [3.899, 6.057, 18.81], [2.058, 6.979, 15.265], [9.204, 9.682, 18.433], [2.728, 5.097, 13.825], [6.557, 6.267, 18.756], [0.888, 7.953, 17.203], [4.156, 3.562, 17.178], [6.88, 6.253, 14.991], [8.194, 2.686, 22.522], [5.382, 6.185, 22.455], [0.134, 2.683, 22.466], [2.623, 4.432, 20.706], [9.956, 6.092, 15.196], [6.635, 0.944, 16.89], [9.128, 9.623, 15.191], [1.984, 1.869, 13.202], [2.503, 2.601, 17.062], [6.502, 9.419, 18.707], [4.226, 0.242, 11.653], [5.108, 1.393, 15.914], [1.045, 1.089, 16.877], [5.63, 4.172, 15.266], [8.484, 8.62, 9.354], [-0.048, 8.058, 15.406], [8.701, 7.754, 16.844], [5.456, 0.882, 18.511]]}, "run_times": ["melt and quench of 2 cells with the learned potential PET-MAD, 64 runs (158 atoms): 2,094 to 6,253 s each on 4 vCPUs (AMD EPYC, Intel Xeon).", "r²SCAN relaxation, 127 runs (158 atoms): 86 to 1,004 s each on 16 vCPUs (AMD EPYC, Intel Xeon).", "HSE06 single point, 4 runs (158 atoms): 359 to 595 s each on 16 vCPUs (AMD EPYC, Intel Xeon)."]}